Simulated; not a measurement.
{"formula": "Sr2CaO3", "space_group": "P-3m1", "property": "surface energy and band edges", "of": {"face": "(2 1 -3 2)", "termination": "Sr2CaO3, with Sr2CaO3 at 1.13 Å beneath it as cut"}, "method": {"name": "r²SCAN on a slab, with HSE06 for the band edges that are marked so", "program": "dft", "known_error": "In our tests on ten faces, ionisation energies were on average 0.4 eV off in HSE06 and 0.8 in r²SCAN, and up to 1.1 and 1.7 too low (MgO), and seven faces' affinities 0.3 and 0.4 eV off on average, and up to 0.9 and 1.2; the surface energy is untested."}, "notes": ["The band edges are the crystal's own, and leave out the face's states in the gap.", "The cut breaks 14.1 Sr–O (2.55 Å) and 7.0 Ca–O (2.46 Å) bonds per nm², for the two new faces together.", "The slab is bare and stoichiometric. A learned potential (PET-OMat) chose its cut and starting positions, from which r²SCAN relaxed it, with its middle held. A reconstruction may have been missed.", "The remaining notes are on the crystal's structure and ground state.", "The gap in r²SCAN is typically 20 to 30% too narrow, by our tests."], "caution": "Some of these results are doubtful; see the notes after them.", "structure": {"cell": {"a": 3.561, "c": 8.746}, "sites": [["Sr", "2d", "1/3", "2/3", 0.327], ["Ca", "1a", 0, 0, 0], ["O", "1b", 0, 0, 0.5], ["O", "2d", "1/3", "2/3", 0.8459]], "relaxed_in": "r²SCAN", "starting_structure": "a calculated one from the Open Quantum Materials Database", "slab": {"atoms": 90, "thickness_A": 16.9, "surface_cell": {"a": 9.42, "b": 9.44, "gamma": 106.6}}}, "values": {"surface_energy_J_per_m2": 1.01, "ionisation_energy_eV": 4.05, "electron_affinity_eV": 0.21, "ionisation_energy_hse06_eV": 4.67, "electron_affinity_hse06_eV": -0.2, "gap_at_face_eV": 2.91, "filled_surface_states_above_valence_top_eV": 0.26, "empty_surface_states_below_conduction_bottom_eV": 0.68, "tensile_surface_stress_averaged_over_directions_N_per_m": 0.7, "outer_atoms_move_out_from_slab_middle_A": {"O": {"least": -0.21, "greatest": -0.05}, "Sr": 0.02, "Ca": -0.27}}, "ground_state": {"method": "r²SCAN", "program": "dft", "energy_above_hull_meV_per_atom": 25, "magnetic_order": "none"}, "notes_on_the_results": {"notes": ["The lowest of the face's empty states lies only 0.89 eV under the vacuum level, and so may reach well outside the face."]}, "run_times": {"this_property": ["The learned potential PET-OMat, first guess at the structure, which DFT may not use (6 atoms): 15 s on 4 vCPUs (AMD EPYC).", "The learned potential PET-OMat, screening and relaxations of candidate slabs, 3 runs (at most 128 atoms): from 31 s (1 face) to 5.7 min (14 faces) on 16 vCPUs, summing to 8.0 min.", "r²SCAN relaxation in a fixed cell, 8 runs (cell with vacuum): from 17 s (30 atoms, 10 k-points, 4 steps) to 77 s (90 atoms, 4 k-points, 5 steps) on 16 vCPUs (AMD EPYC), summing to 6.1 min.", "r²SCAN single point, 5 runs: from 8 s (6 atoms, 120 k-points) to 34 s (30 atoms, 12 k-points, cell with vacuum) on 4 vCPUs (AMD EPYC), summing to 94 s.", "r²SCAN single point, 11 runs (cell with vacuum): from 20 s (42 atoms, 12 k-points) to 92 s (84 atoms, 9 k-points) on 16 vCPUs (AMD EPYC), summing to 8.0 min.", "r²SCAN single point with band energies, 4 runs (cell with vacuum): from 36 s (42 atoms, 12 k-points, bands at 23 k-points) to 2.8 min (84 atoms, 9 k-points, bands at 17 k-points) on 16 vCPUs (AMD EPYC), summing to 6.5 min.", "r²SCAN single point with band energies, 2 runs (6 atoms, bands at 1 k-point): 5 s (81 k-points) and 5 s (72 k-points) on 4 vCPUs (AMD EPYC).", "HSE06 single point with band energies (6 atoms, 81 k-points, bands at 1 k-point): 8 s on 16 vCPUs (AMD EPYC).", "HSE06 single point, 4 runs (cell with vacuum): from 5.0 min (30 atoms, 8 k-points) to 91 min (60 atoms, 4 k-points) on 16 vCPUs (AMD EPYC), summing to 3.0 h.", "Together these used 56 vCPU-hours.", "These runs were for 4 cuts of its faces together."]}}